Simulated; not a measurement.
{"formula": "Ni9AlAs2", "space_group": "P4/mmm", "property": "optical response and colour of a metal", "method": {"name": "r²SCAN", "program": "dft", "known_error": "In our tests on 21 metals, its reflectance near 633 nm missed the measured one by 4 percentage points in the median, but by 19 to 28 in copper, TiN and AuAl₂, and in an earlier test by 38 in VN."}, "notes": ["The spectrum is that of independent particles, without local fields or spin–orbit coupling. The free electrons' damping isn't calculated, but taken as 0.1 eV. The transitions between bands are smeared by 0.1 eV, and their lifetimes, which would smooth peaks and dips, are left out.", "A reflectance is a flat surface's at normal incidence, and the colour is that of its mirror reflection in daylight. They and ε are means over polarisations. The film is free-standing and has that mean ε, and the sunlight is AM1.5G. The sphere is far smaller than the wavelength, and a value for a range is a mean over photon energy.", "The lowest plasmon is taken as the first energy at which ε₁ rises through zero with an ε₂ under 2, or under 5 if that zero is sharp. The strongest peak of energy loss can lie far higher. Over 8 eV ε₁ often grazes zero, so the plasmon can be many eV wide, and another zero could have counted. Its energy hasn't been tested against measurement."], "structure": {"cell": {"a": 3.535, "c": 10.637}, "sites": [["Ni", "1a", 0, 0, 0], ["Ni", "2e", 0, 0.5, 0.5], ["Ni", "2g", 0, 0, 0.3359], ["Ni", "4i", 0, 0.5, 0.1674], ["Al", "1c", 0.5, 0.5, 0], ["As", "2h", 0.5, 0.5, 0.3287]], "relaxed_in": "r²SCAN", "starting_structure": "a calculated one from the Alexandria database"}, "values": {"unscreened_plasma_energy_of_free_electrons_eV": 2.35, "least_unscreened_plasma_energy_over_polarisations_eV": 1.91, "polarisation_of_plasmon_and_onset": "across c", "lowest_plasmon_eV": 18.81, "interband_onset_eV": null, "reflectance_percent": {"450 nm": 56, "550 nm": 68, "633 nm": 71, "650 nm": 72}, "permittivity_at_633_nm": {"ε1": -17, "ε2": 29}, "interband_ε2": {"0.5 eV": 41, "0.75 eV": 38, "1 eV": 44, "1.25 eV": 66, "1.5 eV": 57, "2 eV": 26, "3 eV": 9.2, "5 eV": 9.6}, "plasmonic_quality_−ε1/ε2_at_633_nm": 0.59, "colour_CIELAB": {"L*": 86, "a*": -1, "b*": 10, "C*": 10}, "sunlight_absorbed_by_an_opaque_piece_percent": 35, "daylight_through_a_10_nm_film_percent": 21, "width_of_hyperbolic_range_eV": 0.0, "absorption_of_a_small_sphere_in_water_um2_per_um3": {"400 to 700 nm": 18, "700 to 1350 nm": 2.3}, "mean_interband_ε2_from_800_to_2500_nm": 50}, "ground_state": {"method": "r²SCAN", "program": "dft", "energy_above_hull_meV_per_atom": 41, "magnetic_order": "none"}, "notes_on_the_results": {"notes": ["The free electrons' plasma energy is 2.35 eV (2.5 across c and 1.9 along c). The plasmon is given for light polarised across c, where the crystal conducts best. That polarisation's ε₁ first rises through zero at 0.32 eV, but with an ε₂ of 46 that is too damped to count as a plasmon. The lowest zero that is sharp, or has little loss, is the plasmon at 18.81 eV.", "Up to 8 eV, the mean ε₂ of the transitions between bands has local peaks of 68 at 1.3 eV and 11 at 4.3 eV. For light polarised across c, the ε₂ of the transitions between bands is already over 1 at 0.3 eV, the lowest energy that is looked at, so no onset is given. A clear window, in which it stays under 1 just above the plasmon, is looked for only where the plasmon lies under 5 eV.", "Between 0.5 and 5 eV, a small sphere of it in water absorbs with its most prominent peak at 3.37 eV, where its cross-section for each volume is 39 μm² per μm³ and ε is −0.72 + 8.4i for the polarisation that absorbs most. By 5 eV that cross-section has risen further, to 50. The sphere's plasmon needs ε₁ near −3.5 and a small ε₂.", "From 7.21 eV to 7.73 eV, ε₁ is negative for one polarisation and positive for another, and that is the widest of several such stretches. But to count as hyperbolic it has to be larger in size than ε₂ in both, and no such range is 0.05 eV wide. Within that stretch it comes nearest at 7.68 eV, where ε is −0.46 + 5.6i across c and 0.66 + 7.6i along c."]}, "run_times": {"this_property": ["r²SCAN single point with independent-particle optics (12 atoms, 432 k-points, 191 bands, k·p interpolation between the k-points): 2.4 min on 4 vCPUs (AMD EPYC)."]}}